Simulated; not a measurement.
{"formula": "SrCu2F8", "space_group": "C2/m", "property": "one free layer's structure and bands, and the energy to peel it off the crystal", "method": {"name": "r²SCAN+rVV10, with HSE06 for the gap that is marked so", "program": "dft", "known_error": "In our tests its exfoliation energies lay within the wide scatter of measurements for three crystals and 35% under the one measurement for a fourth, the gaps of 11 monolayers were on average a fifth narrower than tunnelling spectra give on a substrate (which itself narrows them), and the ionisation energies of three dichalcogenides were within 0.15 eV of the usual values on a substrate, so that with the narrow gaps their affinities came out 0.4 to 0.6 eV too large, while wide-gap BN's ionisation energy was 1.5 eV too small. Those tests were all without HSE06."}, "notes": ["Energies are for each Å² that the layer has in the crystal.", "Here k is in the reciprocal vectors of the layer's cell.", "The layer's values leave out spin–orbit coupling.", "The layer was relaxed with about 14 Å of vacuum between its images, keeping its symmetry, and wasn't tested for distortions or unstable vibrations.", "The space group and the ground state are the bulk crystal's, as are the sizes of the errors in the later notes, though their warnings about the method hold for the layer too.", "The remaining notes are on the crystal's structure and ground state.", "In our tests on oxides and fluorides of Cu or Ag that is beyond divalent, the gap in r²SCAN+rVV10 was typically 45 to 65% narrower than HSE06's, which may itself be too wide."], "caution": "Some of these results are doubtful; see the notes after them.", "structure": {"free_layer": {"layer_group_in_its_standard_setting": "c2/m11", "cell": {"a": 5.219, "b": 5.219, "gamma": 89.3}, "columns": ["element", "x", "y", "height_Å"], "atoms": [["Sr", 0.0, 0.0, 0.0], ["Cu", 0.5512, 0.4488, -1.451], ["Cu", 0.4488, 0.5512, 1.451], ["F", 0.7782, 0.2218, -1.948], ["F", 0.316, 0.2141, -1.465], ["F", 0.7859, 0.684, -1.465], ["F", 0.3266, 0.6734, -0.807], ["F", 0.6734, 0.3266, 0.807], ["F", 0.2141, 0.316, 1.465], ["F", 0.684, 0.7859, 1.465], ["F", 0.2218, 0.7782, 1.948]], "relaxed_in": "r²SCAN+rVV10"}, "bulk_crystal": {"cell": {"a": 8.623, "b": 7.346, "c": 4.858, "beta": 101.37}, "sites": [["Sr", "2a", 0, 0, 0], ["Cu", "4i", 0.3801, 0, 0.72], ["F", "4i", 0.1725, 0, 0.6654], ["F", "4i", 0.4109, 0, 0.2279], ["F", "8j", 0.12, 0.262, 0.2672]], "relaxed_in": "r²SCAN+rVV10", "starting_structure": "a calculated one from the Alexandria database"}}, "values": {"exfoliation_energy_meV_per_Å2": null, "exfoliation_energy_without_relaxing_the_layer_meV_per_Å2": 24.9, "layer_band_gap_eV": null, "layer_spacing_in_the_crystal_Å": 4.76, "shortest_contact_between_layers_Å": 2.46}, "ground_state": {"method": "r²SCAN+rVV10", "program": "dft", "energy_above_hull_meV_per_atom": 108, "magnetic_order": "none"}, "notes_on_the_results": {"notes": ["As the free layer relaxes it breaks or forms bonds (F–Sr goes from 3.50 to 2.53 Å), so it's no longer the crystal's layer. The state of the free layer is in doubt, since its cell was still changing at our limit on its steps. So the relaxed layer's figures are unreliable, and none is given as a value. Its structure is given as its runs left it.", "The layer changes its shape when it's freed, with atoms moving by up to 0.5 Å.", "Where the edges lie is less sure than the gap, since other valleys may come close.", "In HSE06, by the DFT code, at the same positions and without spin–orbit coupling, the layer's gap is 3.75 eV, indirect by 0.27 eV. The crystal's gap in HSE06 is 3.47 eV.", "The shortest contact between the crystal's layers is Cu–F, which may be partly a chemical bond, unlike those in the van der Waals crystals of our tests.", "The longer bonds between the layers would make the crystal count as three-dimensional if all were about 0.1 Å shorter, so calling it layered says little about how firmly the layers hold.", "The remaining notes are on the crystal's structure and ground state.", "Another structure of this formula, one from Alexandria in space group C2, lies 41 meV per atom below the crystal."]}, "run_times": {"this_property": ["r²SCAN+rVV10 single point, 8 runs (11 atoms): from 9 s to 14 s (both of those: 96 k-points) on 4 vCPUs (AMD EPYC), summing to 91 s.", "r²SCAN+rVV10 relaxation in a fixed cell, 11 runs (11 atoms, 16 k-points, cell with vacuum): from 7 s to 10 s (both of those: 5 steps) on 16 vCPUs (AMD EPYC), summing to 89 s.", "r²SCAN+rVV10 single point with band energies (11 atoms, 25 k-points, bands at 48 k-points, cell with vacuum): 12 s on 16 vCPUs (AMD EPYC).", "r²SCAN+rVV10 single point with band energies (11 atoms, 25 k-points, bands at 5 k-points, cell with vacuum): 13 s on 4 vCPUs (AMD EPYC).", "HSE06 single point with band energies, 2 runs (11 atoms): 14 s (18 k-points, bands at 1 k-point) and 20 s (108 k-points, bands at 6 k-points) on 16 vCPUs (AMD EPYC).", "Together these used 43 vCPU-minutes."]}}